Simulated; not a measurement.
{"step": "Ru(CO)4* + O* → Ru(CO)3* + CO2*", "face": "Ru(0001)", "about": "Part of a network of reactions for the thermal atomic layer deposition of Ru on itself. The slab was cut from the crystal at rev-vdW-DF2's lattice (a = 2.711, c = 4.276 Å), and is 6.4 Å thick, with its lowest 50% of atoms held. In rev-vdW-DF2's tests of this slab with Cl, CO and an adatom, a finer k-mesh than the energies' moved an energy of adsorption by up to 0.01 eV (0.5%), a wider cell (where the site was the same) by 0.01 eV (0.6%), and more held layers by 0.07 eV (3.3%), where the percentages are of those energies' mean size.", "method": "Plane-wave PAW DFT in our DFT code. rev-vdW-DF2 made the structures and vibrations, from starts that learned potentials proposed, and r²SCAN+rVV10, optB88-vdW and RPBE are single points on those structures. optB88-vdW is close kin to rev-vdW-DF2, so their agreement shows little, and RPBE has no dispersion, so it binds large fragments too weakly. A star marks what is adsorbed. Each fragment is alone in its cell on a clean face, where a film that grows is crowded and rough. Energies are electronic, with no zero-point energy unless they say so. The slab is Ru100, with its lowest 50 atoms held, in a cell of 1.59 nm² by 25 Å, with a dipole correction. Its k-mesh is 2×2 shifted for structures and 3×3 shifted for energies, which are extrapolated from a Gaussian smearing of 0.2 eV. Each energy had a search for lower electronic states. rev-vdW-DF2's also tested for a magnet, and the other methods have spin only where it found one. Wavenumbers are with the slab held still, so by the reduced mass the stretch of a bond to one of its atoms is too low, by up to about half where that atom is much the lighter. Reactants and products are each at their lowest found, and apart, from runs that aren't among those timed here. For a metal complex that any cycle doses, a whole silane, H2, O2, O3 and N2O, that is only among the forms in which it lands from the gas. Atoms count as bonded within 1.22 times the sum of their covalent radii plus 0.1 Å, and hollows of different stacking aren't told apart.", "search": "The learned potential PET-MAD began 36 scans and 80 guesses with the bonds half made, and refined the lowest. Another learned potential climbed from 32 copies of the lowest tops. DFT tried 3 of the lowest paths, and a lower one may exist. Moves between sites and conformers are taken to be faster than the step. One calculator jumped between all these structures, which is the likely cause of any warning on its trajectory's energy.", "known_errors": ["Against 15 barriers of small molecules on Ru, Rh, Ir and NiAl, derived from measurements (three are those of functionals that match molecular beams, one of them RPBE), the mean absolute error was 0.41 eV (46% of the mean size) in rev-vdW-DF2, 0.50 (55%) in r²SCAN+rVV10, 0.35 (39%) in optB88-vdW and 0.16 (18%) in RPBE. On average rev-vdW-DF2 put the 7 from the gas 0.56 eV (77%) too low, the 5 splittings on the surface 0.29 eV (31%) too low and the 3 recombinations 0.28 eV (22%) too high. In rev-vdW-DF2, 29 differences between them of over 0.2 eV (0.87 on average) were 58% off, and 86% had the right sign. So rev-vdW-DF2 missed our pass mark (0.2 eV and 25%, with differences under 50% off and 85% right in sign). RPBE met it. Trends between faces are barely tested. No measured case had a halogen, a precursor or a large ligand, or was on Mo or a silicide.", "In all 26 whole reactions that were checked against tabulated enthalpies (of metal halides, carbonyls and RuO₄), all four methods put the way from the gaseous precursor to the film too far uphill, by a mean 1.6 to 1.9 eV a molecule (47% to 57% of the mean size). Their spread doesn't show this error, and how it's shared among the steps is unknown.", "A random 162 steps were searched again on PET-MAD alone, about three times as hard and from another seed. In rev-vdW-DF2 its top was over 0.1 eV lower (about 14% of a typical barrier) in 24, and that much higher in 11. Only 10 of the lower ones were converged saddles that lead to the products, and those were at most 0.5 eV lower.", "As a test of the program alone, VASP made r²SCAN+rVV10 single points on the same structures for 1099 steps of smaller fragments without spin. Its barriers differed from our DFT code's by a mean 0.004 eV (0.6% of their mean size), and by at most 0.03."], "outcome": "On the lowest proposed path DFT couldn't converge this step's saddle, so the barrier is only an estimate, which may be too high or too low. The top is no stationary point: DFT relaxed it with its reacting coordinates held where PET-MAD's path was highest, and with springs on any other bond within the adsorbate that was about to part. ", "reaction_energy_eV": {"rev-vdW-DF2": 0.9, "r²SCAN+rVV10": 0.99, "optB88-vdW": 0.87, "RPBE": 0.77, "range": "0.22 eV, 25% of their mean size (0.12 eV without RPBE)", "signs": "agree"}, "in_rev-vdW-DF2": {"apart": {"Ru(CO)4*": "Ru to 3 Ru; C to 2 Ru (×2); O to 1 Ru (×2); C to 3 Ru", "O*": "O to 3 Ru", "Ru(CO)3*": "Ru to 3 Ru; C to 3 Ru; C to 1 Ru (×2)", "CO2*": "O to 1 Ru (×2); C to 3 Ru"}, "at_the_top": {"bonds_to_the_slab_Å": {"Ru1–Ru(s)": [2.73, 2.75, 3.01], "C2–Ru(s)": [2.12, 2.36, 2.5], "O3–Ru(s)": [2.19], "C4–Ru(s)": [1.95], "C8–Ru(s)": [2.11, 2.36, 2.4], "O9–Ru(s)": [2.16], "O10–Ru(s)": [2.0, 2.02]}, "own_bonds_Å": {"Ru1–C2": 1.93, "C2–O3": 1.24, "Ru1–O5": 2.39, "C4–O5": 1.19, "Ru1–C6": 1.9, "C6–O7": 1.16, "Ru1–C8": 1.95, "C8–O9": 1.25}, "bader_charge_e": -1.77, "bader_charges_e": {"Ru1": 0.68, "C2": 0.47, "O3": -1.07, "C4": 0.9, "O5": -1.13, "C6": 0.93, "O7": -1.09, "C8": 0.42, "O9": -1.06, "O10": -0.8}, "work_function_eV": {"clean": 5.29, "with_it": 5.67}, "d_band_centre_of_the_bonded_atoms_when_clean_eV": -1.46, "largest_move_of_a_slab_atom_Å": 0.13, "wavenumbers_cm-1": "442i 47 55 69 81 86 115 133 140 159 251 272 280 301 311 326 371 385 396 406 445 458 480 486 553 579 1411 1453 1688 1984"}}, "notes": ["Whatever has over nine atoms other than H is in a wider cell than the rest. Each energy is taken against its own cell's clean slab."], "notes_on_the_results": {"doubts": ["Ru(CO)4* has a ligand that touches its Ru only by another atom than the usual C, which is 2.64 Å away.", "Ru(CO)3* has a ligand that touches its Ru only by another atom than the usual C, which is 2.60 Å away."]}, "run_times": ["a search for a fragment's poses with the learned potential PET-MAD (109 atoms): 1,878 s on 16 vCPUs (AMD EPYC).", "a search for a step's saddles with the learned potential PET-MAD (110 atoms): 6,338 s on 16 vCPUs (AMD EPYC).", "rev-vdW-DF2 search for a saddle and its ends in our DFT code, with the learned potential PET-MAD choosing the steps (110 atoms): 4,569 s on 16 vCPUs (AMD EPYC).", "rev-vdW-DF2 relaxation of a slab in our DFT code (100 atoms): 82 s on 16 vCPUs (AMD EPYC).", "rev-vdW-DF2 single point on a slab in our DFT code, with a search for lower electronic states, 2 runs (100 atoms): 47 to 779 s each on 16 vCPUs (AMD EPYC).", "r²SCAN+rVV10 single point on a slab in our DFT code, with a search for lower electronic states, 2 runs (100 to 110 atoms): 266 to 639 s each on 16 vCPUs (AMD EPYC).", "optB88-vdW single point on a slab in our DFT code, with a search for lower electronic states, 2 runs (100 to 110 atoms): 78 to 142 s each on 16 vCPUs (AMD EPYC).", "RPBE single point on a slab in our DFT code, with a search for lower electronic states, 2 runs (100 to 110 atoms): 54 to 115 s each on 16 vCPUs (AMD EPYC).", "searches for saddles and their ends with a learned potential, and not DFT (110 atoms): 10 s on one shared H100.", "a run of our DFT code that needed more memory (110 atoms): 1,485 s on 16 vCPUs (AMD EPYC).", "rev-vdW-DF2 single point on a slab in our DFT code, with a search for lower electronic states (110 atoms): 501 s on 32 vCPUs (AMD EPYC).", "rev-vdW-DF2 force constants of an adsorbate by finite differences in our DFT code, 2 runs (110 atoms): 1,253 to 1,694 s each on 16 vCPUs (AMD EPYC)."]}